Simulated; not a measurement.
{"formula": "SrSn2As2", "space_group": "R-3m", "property": "optical response and colour of a metal", "method": {"name": "r²SCAN+rVV10", "program": "dft", "known_error": "In our tests on 21 metals, its reflectance near 633 nm missed the measured one by 4 percentage points in the median, but by 19 to 28 in copper, TiN and AuAl₂, and in an earlier test by 38 in VN."}, "notes": ["The spectrum is that of independent particles, without local fields or spin–orbit coupling. The free electrons' damping isn't calculated, but taken as 0.1 eV. The transitions between bands are smeared by 0.1 eV, and their lifetimes, which would smooth peaks and dips, are left out.", "A reflectance is a flat surface's at normal incidence, and the colour is that of its mirror reflection in daylight. They and ε are means over polarisations. The film is free-standing and has that mean ε, and the sunlight is AM1.5G. The sphere is far smaller than the wavelength, and a value for a range is a mean over photon energy."], "caution": "Some of these results are doubtful; see the notes after them.", "structure": {"cell": {"a": 4.225, "c": 26.698}, "sites": [["Sr", "3a", 0, 0, 0], ["Sn", "6c", 0, 0, 0.2088], ["As", "6c", 0, 0, 0.4071]], "relaxed_in": "r²SCAN+rVV10", "starting_structure": "a measured one from the Crystallography Open Database"}, "values": {"unscreened_plasma_energy_of_free_electrons_eV": null, "polarisation_of_plasmon_and_onset": "none, as they are those of the mean ε", "lowest_plasmon_eV": null, "interband_onset_eV": null, "reflectance_percent": {"450 nm": 54, "550 nm": 45, "633 nm": 45, "650 nm": 45}, "permittivity_at_633_nm": {"ε1": 17, "ε2": 14}, "interband_ε2": {"0.5 eV": 3.4, "0.75 eV": 5.6, "1 eV": 8.3, "1.25 eV": 13, "1.5 eV": 15, "2 eV": 14, "3 eV": 26, "5 eV": 6.1}, "colour_CIELAB": {"L*": 74, "a*": 1, "b*": -8, "C*": 8}, "sunlight_absorbed_by_an_opaque_piece_percent": 53, "daylight_through_a_10_nm_film_percent": 24, "width_of_hyperbolic_range_eV": 0.0, "absorption_of_a_small_sphere_in_water_um2_per_um3": {"400 to 700 nm": 6.1, "700 to 1350 nm": 2.3}, "mean_interband_ε2_from_800_to_2500_nm": 9.3}, "ground_state": {"method": "r²SCAN+rVV10", "program": "dft", "energy_above_hull_meV_per_atom": 0, "magnetic_order": "none"}, "notes_on_the_results": {"notes": ["In this method it is a semimetal, whose few free carriers depend on how the Fermi level is smeared. Their plasma energy comes out about 0.3 eV (0.4 across c and 0.3 along c), which is too rough to count as a value, and the plasmon gets none either.", "Up to 8 eV, the mean ε₂ of the transitions between bands has a local peak of 27 at 2.8 eV. It is already over 1 at 0.3 eV, the lowest energy that is looked at, so no onset is given.", "At 633 nm, depending on the polarisation, it reflects 47% across c and 40% along c, a contrast of 6 points by the unrounded values.", "The absorption of a small sphere of it in water has no strong, clear peak between 0.5 and 5 eV, but rises to 41 μm² per μm³ by 5 eV. The sphere's plasmon needs ε₁ near −3.5 and a small ε₂.", "From 3.12 eV to 3.90 eV, ε₁ is negative for one polarisation and positive for another. But to count as hyperbolic it has to be larger in size than ε₂ in both, and no such range is 0.05 eV wide. Within that stretch it comes nearest at 3.55 eV, where ε is −9.1 + 22i across c and 12 + 28i along c.", "The remaining notes are on the crystal's structure and ground state.", "The ground state's bands, in r²SCAN+rVV10, touch or overlap only slightly, and that functional can close a real gap."]}, "run_times": {"this_property": ["r²SCAN+rVV10 single point with independent-particle optics (5 atoms, 400 k-points, 44 empty bands): 19 min on 4 vCPUs (Intel Xeon)."]}}